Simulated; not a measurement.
{"title": "AsH₃(g) → AsH₂* + H*, at two bonded surface atoms (bare Ga and bare N) on GaN(10-10)", "sort": "dissociative adsorption", "process": "epitaxy on GaN from the vapour, or its doping, pretreatment or contamination", "equation": "AsH₃(g) → AsH₂* + H*", "surface": "GaN(10-10): the unreconstructed m-plane. It is clean. The site is two bonded surface atoms (Ga and N), which are bare. In the equation, * marks a group on the surface.", "molecules": ["arsine"], "series": [{"series": "dissociative adsorption, as the reaction changes (crystal: GaN; face: (10-10); cover of the other sites: none; at two bonded surface atoms (bare Ga and bare N))", "what_changes": "the reaction", "here": "AsH₃(g) → AsH₂* + H*"}, {"series": "dissociative adsorption, as the face changes (reaction: AsH₃(g) → AsH₂* + H*; crystal: GaN; cover of the other sites: none)", "what_changes": "the face", "here": "(10-10), at two bonded surface atoms (bare Ga and bare N)"}, {"series": "dissociative adsorption, as the crystal changes (reaction: AsH₃(g) → AsH₂* + H*; face: (10-10); cover of the other sites: none; site: two bonded surface atoms)", "what_changes": "the crystal", "here": "GaN, at two bonded surface atoms (bare Ga and bare N)"}, {"series": "dissociative adsorption, as the site changes (reaction: AsH₃(g) → AsH₂* + H*; crystal: GaN; face: (10-10); cover of the other sites: none)", "what_changes": "the site", "here": "at two bonded surface atoms (bare Ga and bare N)"}], "method": {"slab": "The slab has 6 atomic layers, and was built at the bulk's r²SCAN+rVV10 lattice constants. Its lowest two layers are held, as is the underside's ending of H. The top's reconstruction and cover were chosen, and weren't tested against others. For this record DFT relaxed all but the 48 held atoms of the slab's 112 (Ga₄₈N₄₈H₁₆), in a periodic cell of 12.71 by 10.35 Å at 90° (1.32 nm²) that is 25 Å high.", "dft": "Plane-wave PAW DFT in our DFT code, with a cutoff of 510 eV (around which the plane waves fade out), a 2×2 mesh of k-points shifted from Γ by 0.5 and 0.5 of a step, Gaussian smearing of 0.02 eV and a dipole correction. Each gas is one molecule in a box, at the same cutoff. Structures were converged on r²SCAN+rVV10's own forces, to 0.03 eV/Å unless a doubt says otherwise, by our optimiser, in which a learned potential only chooses the next point. Each energy is then a single point with a search for lower electronic states, magnetic ones included. The values in HSE06-D3(BJ), rev-vdW-DF2, RPBE and ωB97M-V are such single points on r²SCAN+rVV10's structures, and not those methods' own minima or saddles. RPBE has no dispersion term, so can put a state that dispersion binds, as it does a large adsorbed molecule, far too high.", "search": "Paths were searched with the potential PET-MAD (PET-MAD-S 1.6, learned from r²SCAN without spin), with D3(BJ) added. From 2 choices of reacting atoms it relaxed 109 poses with the bonds half made, tried to climb from 16 of them to saddles, and drove the bonds from 10 other starts, and found 11 paths, repeats included. The choices were of these sorts: AsH₂ goes to the Ga atom and H to the N atom; AsH₂ goes to the N atom and H to the Ga atom. 3 of the lowest paths were then tried in DFT. The record gives one that runs downhill from the gas if there is one, and otherwise the lowest, preferring those without side reactions. Each saddle has a negative curvature in DFT, and was followed down on both sides. A lower path, or another reaction altogether, may exist. Any barrier between the gas and the path's start wasn't searched for in DFT.", "zero_point_terms": "They are harmonic, from the vibrations of 10 atoms at and around the reacting bonds, with all the others held. Each is for r²SCAN+rVV10's own states, and needn't suit a method whose value is between others.", "warnings": "The optimiser's points go through the program's interface for dynamics, which can warn of a trajectory's energy whenever the search jumps to an unrelated structure. A real change of electronic state at a given structure shows against its single point, and is then listed as a doubt."}, "known_errors": ["This sort of step missed our check against measurements. Against 3 measured activation energies of hydrides' and HCl's sticking on Si(001) and Ge(001), with zero-point terms added and the lowest of our mechanisms for each, r²SCAN+rVV10 was off by 0.33 eV on average (98% of their mean size), and too low in each. On the same structures the error was 0.26 eV (77%) in HSE06-D3(BJ), 0.21 eV (62%) in rev-vdW-DF2, 0.19 eV (57%) in RPBE. An apparent activation energy of sticking is only a rough measure of the saddle's energy from the gas.", "In 94 random steps of this kind, a second search with two to four times the tries found a path more than 0.1 eV lower, or one with no barrier, in 6, where barriers averaged 1.0 eV. Six slower ones hadn't ended, and neither search can find a mechanism that wasn't among its routes.", "On our structures, mostly of non-metals, VASP's single points repeated 133 of r²SCAN+rVV10's barriers to 0.008 eV on average (1% of their mean size), and 159 reaction energies to 0.012 eV (1%). A finer k-mesh moved such values by under 0.01 eV on average (under 1%), and by 0.17 eV at most.", "Energies are electronic ones, extrapolated to no smearing, with no zero-point, thermal or entropy terms and no spin–orbit coupling. They hold for this slab and coverage, and the slab's size wasn't varied for this case."], "doubts": ["Some of these results are doubtful; see the notes after them."], "reacting_bonds": {"site_and_mechanism": "AsH₂ goes to the Ga atom and H to the N atom", "bonds_to_form": ["As113–Ga2", "H114–N6"], "bonds_to_break": ["As113–H114"]}, "outcome": "One saddle was found on the path.", "values": [{"quantity": "barrier", "definition": "The energy of the saddle less that of the adsorbed complex. The path itself starts 0.42 eV above the latter, and no barrier between those two was calculated.", "eV": {"r²SCAN+rVV10": 0.76, "HSE06-D3(BJ)": 0.78, "rev-vdW-DF2": 0.72, "RPBE": 0.7, "ωB97M-V": 0.92}, "agreement": "The slab's 4 methods with dispersion span 0.20 eV, or 26% of r²SCAN+rVV10's value.", "zero_point_term_to_add_eV": {"r²SCAN+rVV10": -0.12}}, {"quantity": "saddle's energy from the gas", "definition": "The energy of the saddle less that of the reactants apart. It's negative where the saddle lies below the gas's level.", "eV": {"r²SCAN+rVV10": -0.11, "HSE06-D3(BJ)": -0.23, "rev-vdW-DF2": -0.02, "RPBE": 0.45, "ωB97M-V": 0.06}, "agreement": "The slab's 4 methods with dispersion disagree on the sign, and span 0.29 eV, or 264% of r²SCAN+rVV10's value. RPBE, without dispersion, has the opposite sign to r²SCAN+rVV10.", "zero_point_term_to_add_eV": {"r²SCAN+rVV10": -0.05}}, {"quantity": "reverse barrier", "definition": "The energy of the saddle less that of the path's end.", "eV": {"r²SCAN+rVV10": 2.44, "HSE06-D3(BJ)": 2.52, "rev-vdW-DF2": 2.34, "RPBE": 2.36, "ωB97M-V": 2.67}, "agreement": "The slab's 4 methods with dispersion span 0.33 eV, or 14% of r²SCAN+rVV10's value.", "zero_point_term_to_add_eV": {"r²SCAN+rVV10": -0.2}}, {"quantity": "adsorption energy", "definition": "The energy of the adsorbed complex less that of the reactants apart. It's negative where the gas binds, before it reacts. Only places near the reacting sites were searched.", "eV": {"r²SCAN+rVV10": -0.87, "HSE06-D3(BJ)": -1.01, "rev-vdW-DF2": -0.73, "RPBE": -0.25, "ωB97M-V": -0.86}, "agreement": "The slab's 4 methods with dispersion agree on the sign, and span 0.28 eV, or 32% of r²SCAN+rVV10's value. RPBE, without dispersion, has the same sign as r²SCAN+rVV10.", "zero_point_term_to_add_eV": {"r²SCAN+rVV10": 0.07}}, {"quantity": "reaction energy", "definition": "The energy of the path's end less that of the reactants apart. It's negative where the step releases energy. The product is the minimum in which this path ends, and may not be the lowest.", "eV": {"r²SCAN+rVV10": -2.55, "HSE06-D3(BJ)": -2.75, "rev-vdW-DF2": -2.36, "RPBE": -1.9, "ωB97M-V": -2.62}, "agreement": "The slab's 4 methods with dispersion agree on the sign, and span 0.39 eV, or 15% of r²SCAN+rVV10's value. RPBE, without dispersion, has the same sign as r²SCAN+rVV10.", "zero_point_term_to_add_eV": {"r²SCAN+rVV10": 0.15}}], "rate_constants": {"about": "log₁₀ of rates in s⁻¹ over one saddle at one site, by harmonic transition-state theory. Each takes its method's energies, and r²SCAN+rVV10's quantum vibrations of the atoms that the zero-point terms cover, with those under 50 cm⁻¹ raised to that. The spread is that of the methods with dispersion. It isn't the whole error, since tunnelling, other paths, anharmonic motion and the other atoms' entropy are left out. None is given where a barrier is too low for the theory, or from a molecule that the method binds by under 3kT. They haven't been checked against measurements, and aren't rates of growth or etching.", "tables": [{"of": "From the gas over the saddle. It's for a free site and an ideal gas at 1 Torr, and holds while adsorbed molecules mostly desorb again. None is given where they would mostly fill the site.", "rates": [{"celsius": 700, "log10_per_second": {"r²SCAN+rVV10": 3.4, "HSE06-D3(BJ)": 4.0, "rev-vdW-DF2": 2.9, "RPBE": 0.5, "ωB97M-V": 2.5}, "spread_in_decades": 1.5}, {"celsius": 900, "log10_per_second": {"r²SCAN+rVV10": 3.4, "HSE06-D3(BJ)": 3.9, "rev-vdW-DF2": 3.0, "RPBE": 1.0, "ωB97M-V": 2.7}, "spread_in_decades": 1.2}, {"celsius": 1100, "log10_per_second": {"r²SCAN+rVV10": 3.4, "HSE06-D3(BJ)": 3.9, "rev-vdW-DF2": 3.1, "RPBE": 1.4, "ωB97M-V": 2.8}, "spread_in_decades": 1.1}]}, {"of": "From the adsorbed complex over the saddle. The molecule can desorb instead, so this doesn't rank gases by how readily they react.", "rates": [{"celsius": 700, "log10_per_second": {"r²SCAN+rVV10": 9.6, "HSE06-D3(BJ)": 9.5, "rev-vdW-DF2": 9.9, "RPBE": null, "ωB97M-V": 8.8}, "spread_in_decades": 1.1}, {"celsius": 900, "log10_per_second": {"r²SCAN+rVV10": 10.2, "HSE06-D3(BJ)": 10.2, "rev-vdW-DF2": 10.4, "RPBE": null, "ωB97M-V": 9.6}, "spread_in_decades": 0.8}, {"celsius": 1100, "log10_per_second": {"r²SCAN+rVV10": 10.7, "HSE06-D3(BJ)": 10.6, "rev-vdW-DF2": 10.8, "RPBE": null, "ωB97M-V": 10.1}, "spread_in_decades": 0.7}]}, {"of": "Backwards from the path's end over the saddle.", "rates": [{"celsius": 700, "log10_per_second": {"r²SCAN+rVV10": 1.6, "HSE06-D3(BJ)": 1.2, "rev-vdW-DF2": 2.2, "RPBE": 2.1, "ωB97M-V": 0.4}, "spread_in_decades": 1.8}, {"celsius": 900, "log10_per_second": {"r²SCAN+rVV10": 3.7, "HSE06-D3(BJ)": 3.3, "rev-vdW-DF2": 4.1, "RPBE": 4.0, "ωB97M-V": 2.7}, "spread_in_decades": 1.4}, {"celsius": 1100, "log10_per_second": {"r²SCAN+rVV10": 5.1, "HSE06-D3(BJ)": 4.8, "rev-vdW-DF2": 5.5, "RPBE": 5.4, "ωB97M-V": 4.3}, "spread_in_decades": 1.2}]}]}, "states": {"about": "All of these are r²SCAN+rVV10's, unless a key names another method. An atom's number is its place in the cell, and a bonded neighbour is any atom within about 1.3 times the sum of the covalent radii, which at a saddle can be a mere contact. Energies count from the surface before the step, with any arriving gas far away. An imaginary wavenumber is from DFT's curvature along a direction that the optimiser's model gave, so its size is a lower limit. Stiff vibrations are the harmonic ones above 1300 cm⁻¹, of the atoms around the reacting bonds alone. A slab's gap and edges are those of the whole thin slab at its k-points, surface states and underside included, so they aren't the material's own. Those points omit Γ, so they can overstate even the slab's gap, and serve only to compare states. Where a molecule has no bound empty level, its LUMO is a state of its box. The dipole is the whole cell's, and is positive where its positive end is on top.", "in_order": [{"state": "the surface before the step", "is": "a minimum", "bonded_neighbours_Å": {"Ga2": "N6 1.81, N22 1.90, N23 1.90", "N6": "Ga2 1.81, Ga26 1.88, Ga27 1.88"}, "bader_charges_e": {"Ga2": 1.55, "N6": -1.59}, "gap_eV": {"r²SCAN+rVV10": 2.66, "HSE06-D3(BJ)": 3.49}, "band_edges_from_the_vacuum_eV": {"r²SCAN+rVV10": {"highest_filled": -5.93, "lowest_empty": -3.26}, "HSE06-D3(BJ)": {"highest_filled": -6.32, "lowest_empty": -2.84}}, "dipole_e_Å": 0.14}, {"state": "the arriving gas", "is": "a molecule of AsH₃", "lengths_Å": {"As113–H114": 1.52}, "stiff_vibrations_per_cm": [2189, 2204, 2204], "bonded_neighbours_Å": {"As113": "H116 1.52, H115 1.52, H114 1.52", "H114": "As113 1.52"}, "bader_charges_e": {"As113": 0.75, "H114": -0.25}, "homo_lumo_gap_eV": {"r²SCAN+rVV10": 6.79, "HSE06-D3(BJ)": 6.85}}, {"state": "the adsorbed complex", "is": "a minimum off the path, the lowest that was found with the gas whole, which may lie at another site", "energy_eV": -0.87, "lengths_Å": {"As113–H114": 1.51, "As113–Ga2": 2.6, "As113–N14": 3.01}, "stiff_vibrations_per_cm": [2205, 2275, 2296], "bonded_neighbours_Å": {"Ga2": "N6 1.84, N22 1.94, N23 1.94, As113 2.60", "N14": "Ga10 1.82, Ga19 1.90, Ga18 1.90", "As113": "H115 1.50, H116 1.50, H114 1.51, Ga2 2.60", "H114": "As113 1.51"}, "bader_charges_e": {"Ga2": 1.55, "N14": -1.6, "As113": 0.76, "H114": -0.23, "sum over the atoms from the gas": 0.16}, "gap_eV": {"r²SCAN+rVV10": 2.53, "HSE06-D3(BJ)": 3.36}, "dipole_e_Å": 0.57}, {"state": "the path's start", "is": "a minimum", "energy_eV": -0.45, "lengths_Å": {"As113–Ga2": 3.15, "H114–N6": 2.96, "As113–H114": 1.53}}, {"state": "the saddle", "is": "a saddle", "energy_eV": -0.11, "lengths_Å": {"As113–Ga2": 2.84, "H114–N6": 1.58, "As113–H114": 1.71}, "angles_deg": {"H114–As113–Ga2": 47, "As113–H114–N6": 156}, "imaginary_wavenumber_per_cm": 881, "stiff_vibrations_per_cm": [1993, 2151], "bonded_neighbours_Å": {"Ga2": "N6 1.88, N22 1.91, N23 1.91, As113 2.84", "N6": "Ga2 1.88, Ga27 1.89, Ga26 1.89", "As113": "H115 1.52, H116 1.55, H114 1.71, Ga2 2.84", "H114": "As113 1.71"}, "bader_charges_e": {"Ga2": 1.6, "N6": -1.58, "As113": 0.43, "H114": 0.1, "sum over the atoms from the gas": -0.02}, "gap_eV": {"r²SCAN+rVV10": 2.32, "HSE06-D3(BJ)": 3.08}, "dipole_e_Å": 0.16}, {"state": "the path's end", "is": "a minimum", "energy_eV": -2.55, "lengths_Å": {"As113–Ga2": 2.42, "H114–N6": 1.02, "As113–H114": 3.37}, "stiff_vibrations_per_cm": [2136, 2171, 3452], "bonded_neighbours_Å": {"Ga2": "N22 1.97, N23 1.97, N6 1.98, As113 2.42", "N6": "H114 1.02, Ga27 1.93, Ga26 1.94, Ga2 1.98", "As113": "H116 1.52, H115 1.53, Ga2 2.42", "H114": "N6 1.02"}, "bader_charges_e": {"Ga2": 1.38, "N6": -1.48, "As113": 0.25, "H114": 0.36, "sum over the atoms from the gas": 0.1}, "gap_eV": {"r²SCAN+rVV10": 2.67, "HSE06-D3(BJ)": 3.46}, "dipole_e_Å": 0.07}]}, "structures": {"about": "Positions in Å of the reacting groups and the atoms that hold them, with the vacuum along +z. The slab is periodic in its plane, so two bonded atoms may be printed a cell apart. The minima and saddles are r²SCAN+rVV10's.", "the path's start": "Ga2 4.77 2.71 13.73; N6 4.76 4.53 13.89; N22 3.19 1.91 13.00; N23 6.34 1.91 13.00; Ga26 3.18 5.13 13.08; Ga27 6.35 5.13 13.08; As113 4.65 1.73 16.72; H114 5.62 2.68 16.03; H115 3.46 2.48 16.16; H116 4.68 0.72 15.57", "the saddle": "Ga2 4.76 2.64 13.74; N6 4.77 4.52 13.89; N22 3.17 1.90 12.98; N23 6.35 1.91 12.99; Ga26 3.18 5.13 13.07; Ga27 6.35 5.13 13.07; As113 4.53 2.75 16.58; H114 4.68 3.95 15.36; H115 3.08 2.50 16.22; H116 4.97 1.61 15.61", "the path's end": "Ga2 4.75 2.52 14.03; N6 4.77 4.49 13.87; N22 3.20 1.93 12.98; N23 6.33 1.93 13.00; Ga26 3.14 5.12 13.02; Ga27 6.39 5.12 13.02; As113 4.74 1.81 16.34; H114 4.76 4.82 14.83; H115 4.04 3.09 16.77; H116 3.42 1.09 16.14"}, "notes_on_the_results": {"doubts": ["The path's start lies 0.42 eV above the adsorbed complex. No path up to it was converged, so a higher saddle may lie there. Or a much easier way may start from that complex."]}, "run_times": ["relaxations with the learned potential PET-MAD and D3(BJ) (112 atoms): 22 s on 8 vCPUs (Intel Xeon).", "search for the step's paths with the learned potential PET-MAD and D3(BJ) (116 atoms): 2,552 s on 16 vCPUs (AMD EPYC).", "r²SCAN+rVV10 relaxation in our DFT code, with the learned potential PET-MAD choosing the steps, 3 runs (112 to 116 atoms): 55 to 171 s each on 16 vCPUs (AMD EPYC, Intel Xeon).", "r²SCAN+rVV10 single point in our DFT code, with a search for lower electronic states, 6 runs (112 to 116 atoms): 89 to 456 s each on 16 vCPUs (AMD EPYC, Intel Xeon).", "r²SCAN+rVV10 relaxation of a molecule in our DFT code, with the learned potential PET-MAD choosing the steps (4 atoms): 14 s on 8 vCPUs (AMD EPYC).", "r²SCAN+rVV10 single point of a molecule in our DFT code, with a search for lower electronic states (4 atoms): 15 s on 8 vCPUs (AMD EPYC).", "r²SCAN+rVV10 search for saddles and their ends in our DFT code, with the learned potential PET-MAD choosing the steps (116 atoms): 1,405 s on 16 vCPUs (AMD EPYC).", "rev-vdW-DF2 single point of a molecule in our DFT code, with a search for lower electronic states (4 atoms): 11 s on 8 vCPUs (AMD EPYC).", "RPBE single point of a molecule in our DFT code, with a search for lower electronic states (4 atoms): 7 s on 8 vCPUs (AMD EPYC).", "HSE06-D3(BJ) single point of a molecule in our DFT code, with a search for lower electronic states (4 atoms): 12 s on 8 vCPUs (AMD EPYC).", "ωB97M-V single point of a molecule in our DFT code, with a search for lower electronic states (4 atoms): 36 s on 8 vCPUs (AMD EPYC).", "rev-vdW-DF2 single point in our DFT code, with a search for lower electronic states (112 atoms): 70 s on 16 vCPUs (AMD EPYC).", "RPBE single point in our DFT code, with a search for lower electronic states (112 atoms): 53 s on 16 vCPUs (AMD EPYC).", "HSE06-D3(BJ) single point in our DFT code, with a search for lower electronic states (112 atoms): 26 s on one H200.", "ωB97M-V single point in our DFT code, with a search for lower electronic states (112 atoms): 59 s on one H200.", "rev-vdW-DF2 single points on 3 structures in our DFT code, with a search for lower electronic states (116 atoms): 415 s on 16 vCPUs (AMD EPYC).", "RPBE single points on 3 structures in our DFT code, with a search for lower electronic states (116 atoms): 291 s on 16 vCPUs (AMD EPYC).", "HSE06-D3(BJ) single points on 3 structures in our DFT code, with a search for lower electronic states (116 atoms): 80 s on one H100.", "ωB97M-V single points on 3 structures in our DFT code, with a search for lower electronic states (116 atoms): 213 s on one H100.", "r²SCAN+rVV10 force constants by finite differences in our DFT code, 4 runs (112 to 116 atoms): 382 to 2,749 s each on 16 vCPUs (AMD EPYC, Intel Xeon).", "r²SCAN+rVV10 force constants by finite differences in our DFT code (4 atoms): 38 s on 8 vCPUs (AMD EPYC)."]}